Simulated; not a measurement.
{"formula": "SrMoO4", "space_group": "I4_1/a", "property": "the electronic and static permittivities, Born charges and optical vibrations at Γ", "method": {"name": "the dielectric response, starting from the crystal as relaxed in PBEsol", "program": "our DFT code", "run_in": "PBEsol", "as_run": ["Our DFT code calculated the response to a field and the vibrations at Γ by perturbation theory in PBEsol, for the relaxed crystal."], "by_quantity": ["birefringence: PBEsol, of the electrons alone, at long wavelengths; in size", "refractive index: PBEsol, of the electrons alone, at long wavelengths"], "in_general": "Perturbation theory gives the electronic permittivity and, except in most magnets, the Born charges. Where it can't take the ground state's functional, another stands in. Harmonic vibrations give the ions' part. Against measurements, r²SCAN's electronic permittivity was typically 5% off (HSE06's 2%), at worst 31% high or 66% low, and the top frequency 3%. Across 120 crystals, r²SCAN's static permittivity was typically 4% off below 20, and 21% above. Our DFT code gives the electrons' response and force constants. A repeat uses VASP. Our own scripts take slopes where runs give only forces or Berry phases, impose symmetry and sum rules, find the modes, and apply Gonze and Lee's formulas."}, "notes": ["Our DFT code calculated the response to a field and the vibrations at Γ by perturbation theory in PBEsol, for the relaxed crystal."], "values": {"electronic_permittivity": 3.75, "static_permittivity": 10.0, "refractive_index": 1.935, "birefringence": 0.007, "lowest_optical_vibration_at_Γ_in_cm⁻¹": 91, "highest_vibration_at_Γ_without_the_longitudinal_shift_in_cm⁻¹": 887, "highest_vibration_at_Γ_with_the_longitudinal_shift_in_cm⁻¹": 903}, "structure": {"origin_choice": 2, "cell": {"a": 5.382, "c": 11.903}, "sites": [["Sr", "4a", 0, 0.25, 0.125], ["Mo", "4b", 0, 0.25, 0.625], ["O", "16f", 0.1397, 0.0128, 0.7072]], "relaxed_in": "PBEsol", "starting_structure": "a measured one from the Crystallography Open Database"}, "notes_on_the_results": {"notes": ["Electronic permittivity ε∞, with the ions held: 3.74 in the plane of a and b and 3.76 along c, with a mean of 3.75. Well below the gap and above the vibrations, the mean gives a refractive index of 1.935, and the birefringence is 0.007, with the higher index for a field along c.", "Born charges in e, as means over directions: Sr +2.93, Mo +4.18, O −1.78 (principal values −3.24, −1.13 and −0.96).", "Static permittivity, with the ions free and the cell held: 10.7 in the plane of a and b and 8.54 along c, with a mean of 9.99. Of the 6.24 that the ions add to the mean, 2.31 comes from the vibration at 127 cm⁻¹ (kinetic energy 78% O and 20% Sr), 1.35 from that at 160 cm⁻¹ (44% Sr, 33% O and 23% Mo) and 0.76 from that at 150 cm⁻¹ (63% Sr and 28% Mo). The polar vibrations' mean frequency, weighted by what each adds and taken over inverse squares, is 160 cm⁻¹.", "Optical vibrations at Γ, without the longitudinal shift, run from 91 to 887 cm⁻¹, and number 33. The lowest one's kinetic energy is 65% Mo, 23% O and 12% Sr, and the highest one's 100% O. With the field that a long polar wave brings, the highest frequency in any direction is 903 cm⁻¹, and that vibration's kinetic energy is 79% O and 21% Mo."]}, "run_times": {"this_calculation": ["Our DFT code, PBEsol DFPT Γ-point phonons, permittivity and Born charges with their ground state (12 atoms, 75 k-points): 36 s on 16 vCPUs (Intel Xeon)."]}}